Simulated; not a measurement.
{"series": "On chlorides, heavier halides and chlorinated surfaces, a metal atom takes 2 tfac in exchange for the surface's halide", "what_changes": "the surface", "about": "These values are gathered from the members' own records, and the series may have further members that aren't given here. A pair of members is compared in the methods that have both. The methods disagree on it if two put it in opposite orders, each by more than any stated margin, and it's otherwise too close to tell if one is within that margin. Signs are counted likewise. A percentage is null where the mean size is within the margin. Agreement between methods doesn't show that they're right.", "quantities": [{"quantity": "the energy to take up the last ligand from its acid, in eV", "methods_and_checks": ["A model of a step in thermal atomic layer etching. Materials and reagents are varied systematically, so this pair needn't be a known or workable etch. Each value is the energy of its equation's right side less the left, so a large positive one is a very unfavourable step. What isn't in square brackets is a gas. Each gas is the one written molecule, though some would condense or form dimers, as those of Al and Ga do strongly. Plane-wave PAW DFT, with no zero-point terms. Learned potentials proposed the structures, r²SCAN+rVV10 converged them, and any other method is a single point on those. RPBE has no dispersion term, so can put a state that dispersion binds, as it does a large adsorbed molecule, far too high. This sort missed our check against the temperatures at which chlorosilanes and TiCl₄ begin to etch fluoride powders, which tests only an order. Over 17 cases, the energy of an atom's whole removal from one flat face in r²SCAN+rVV10 put 28 of 38 like pairs (74%) in the measured order, where the mark was 75% and chance gives 50%. Those cases rest on seven slabs, and no other ligand or sort of surface was tested. With two or more ligands on the atom, one search alone can miss a far lower form. "], "members": [{"member": "CuCl₂(001)", "note": "[Cu with 1 tfac] + Htfac → [Cu with 2 tfac] + HCl. On the surface CuC₁₀H₈O₄F₆ is held as a cation, with a Bader charge of +0.4. With 2 tfac, the Cu atom has moved 4.6 Å from its site, and is already partly removed. In the surface with 2 tfac on its Cu atom and 2 Cl fewer, the gap has all but closed in r²SCAN+rVV10, and the methods can differ much over that. tfac is trifluoroacetylacetonate. RPBE and rev-vdW-DF2 are less sure here. Its own record lists a doubt.", "r²SCAN+rVV10": 0.59, "HSE06-D3(BJ)": 1.27, "rev-vdW-DF2": 0.11}, {"member": "GaN(0001), with three Cl for every four top Ga atoms", "note": "[Ga with 1 tfac] + Htfac → [Ga with 2 tfac] + HCl. With 1 tfac, 1 of the surface's own Cl has gone to a new site, and that state's energy includes this, on which the methods can differ much. With 2 tfac, 2 of the surface's own Cl have gone to new sites, and that state's energy includes this, on which the methods can differ much. With 2 tfac, a ligand is mainly bonded to a neighbouring Ga atom. tfac is trifluoroacetylacetonate. By a learned potential, the surface with 2 tfac on its Ga atom and 2 Cl fewer is metastable by about 1.6 eV. Its own record lists a doubt.", "r²SCAN+rVV10": 2.1, "HSE06-D3(BJ)": 2.16, "rev-vdW-DF2": 1.86, "RPBE": 2.32, "ωB97M-V": 1.93}, {"member": "LaCl₃(10-10)", "note": "[La with 1 tfac] + Htfac → [La with 2 tfac] + HCl. With 2 tfac, a ligand is mainly bonded to a neighbouring La atom. tfac is trifluoroacetylacetonate.", "HSE06-D3(BJ)": -0.05, "rev-vdW-DF2": -0.15, "RPBE": 0.8, "ωB97M-V": -0.44}, {"member": "MgCl₂(10-14)", "note": "[Mg with 1 tfac] + Htfac → [Mg with 2 tfac] + HCl. tfac is trifluoroacetylacetonate.", "r²SCAN+rVV10": -0.23, "HSE06-D3(BJ)": -0.04, "rev-vdW-DF2": -0.13, "RPBE": 0.73, "ωB97M-V": -0.3}, {"member": "NiCl₂(10-14)", "note": "[Ni with 1 tfac] + Htfac → [Ni with 2 tfac] + HCl. tfac is trifluoroacetylacetonate. HSE06-D3(BJ) is less sure here.", "r²SCAN+rVV10": 0.16, "HSE06-D3(BJ)": 0.37, "rev-vdW-DF2": 0.33, "RPBE": 1.01, "ωB97M-V": 0.1}, {"member": "chlorinated monoclinic HfO₂(-111), with 9.2 Cl per nm²", "note": "[Hf with 1 tfac] + Htfac → [Hf with 2 tfac] + HCl. It starts from a rebuilt surface, 0.76 eV below the prepared one in r²SCAN+rVV10, in which the Hf atom has already come out onto the surface, 3.2 Å from its site, and has 5 Cl and 1 O as neighbours. Some O and Cl have also changed sites. With 2 tfac, 1 of the surface's own O has changed site. That state's energy includes this, on which the methods can differ much. With 2 tfac, the Hf atom has moved 2.0 Å from its place in the rebuilt surface. tfac is trifluoroacetylacetonate. Its own record lists a doubt.", "r²SCAN+rVV10": -0.23, "HSE06-D3(BJ)": -0.17, "rev-vdW-DF2": -0.07, "RPBE": 1.2, "ωB97M-V": -0.41}, {"member": "δ-ZnCl₂(100)", "note": "[Zn with 1 tfac] + Htfac → [Zn with 2 tfac] + HCl. tfac is trifluoroacetylacetonate.", "r²SCAN+rVV10": 0.45, "HSE06-D3(BJ)": 0.69, "rev-vdW-DF2": 0.6, "RPBE": 1.5, "ωB97M-V": 0.38}]}, {"quantity": "the energy for the atom to leave with its ligands, in eV", "methods_and_checks": ["A model of a step in thermal atomic layer etching. Materials and reagents are varied systematically, so this pair needn't be a known or workable etch. Each value is the energy of its equation's right side less the left, so a large positive one is a very unfavourable step. What isn't in square brackets is a gas. Each gas is the one written molecule, though some would condense or form dimers, as those of Al and Ga do strongly. Plane-wave PAW DFT, with no zero-point terms. Learned potentials proposed the structures, r²SCAN+rVV10 converged them, and any other method is a single point on those. RPBE has no dispersion term, so can put a state that dispersion binds, as it does a large adsorbed molecule, far too high. This sort missed our check against the temperatures at which chlorosilanes and TiCl₄ begin to etch fluoride powders, which tests only an order. Over 17 cases, the energy of an atom's whole removal from one flat face in r²SCAN+rVV10 put 28 of 38 like pairs (74%) in the measured order, where the mark was 75% and chance gives 50%. Those cases rest on seven slabs, and no other ligand or sort of surface was tested. With two or more ligands on the atom, one search alone can miss a far lower form. "], "members": [{"member": "CuCl₂(001)", "note": "[Cu with 2 tfac] → [vacancy] + Cu(tfac)₂. On the surface CuC₁₀H₈O₄F₆ is held as a cation, with a Bader charge of +0.4. With 2 tfac, the Cu atom has moved 4.6 Å from its site, and is already partly removed. In the surface with 2 tfac on its Cu atom and 2 Cl fewer, the gap has all but closed in r²SCAN+rVV10, and the methods can differ much over that. HSE06-D3(BJ), RPBE and rev-vdW-DF2 are less sure here. Its own record lists a doubt.", "r²SCAN+rVV10": 1.27, "HSE06-D3(BJ)": 0.78, "rev-vdW-DF2": 1.41, "RPBE": -0.52}, {"member": "LaCl₃(10-10)", "note": "[La with 2 tfac] → [vacancy] + LaCl(tfac)₂. With 2 tfac, a ligand is mainly bonded to a neighbouring La atom.", "r²SCAN+rVV10": 4.49, "HSE06-D3(BJ)": 4.44, "rev-vdW-DF2": 3.94, "RPBE": 0.58, "ωB97M-V": 4.99}, {"member": "MgCl₂(10-14)", "note": "[Mg with 2 tfac] → [vacancy] + Mg(tfac)₂.", "r²SCAN+rVV10": 2.44, "HSE06-D3(BJ)": 2.35, "rev-vdW-DF2": 2.09, "RPBE": -0.11, "ωB97M-V": 2.56}, {"member": "NiCl₂(10-14)", "note": "[Ni with 2 tfac] → [vacancy] + Ni(tfac)₂. In r²SCAN+rVV10 another spin of Ni(tfac)₂ lies within 0.3 eV, which the other methods didn't calculate and may prefer. The Ni ion's spin changes, on which methods differ much. HSE06-D3(BJ) is less sure here.", "r²SCAN+rVV10": 2.3, "HSE06-D3(BJ)": 2.25, "rev-vdW-DF2": 1.15, "RPBE": -0.85, "ωB97M-V": 2.7}, {"member": "chlorinated monoclinic HfO₂(-111), with 9.2 Cl per nm²", "note": "[Hf with 2 tfac] → [vacancy] + HfCl₂(tfac)₂. It starts from a rebuilt surface, 0.76 eV below the prepared one in r²SCAN+rVV10, in which the Hf atom has already come out onto the surface, 3.2 Å from its site, and has 5 Cl and 1 O as neighbours. Some O and Cl have also changed sites. With 2 tfac, 1 of the surface's own O has changed site. That state's energy includes this, on which the methods can differ much. With 2 tfac, the Hf atom has moved 2.0 Å from its place in the rebuilt surface. Around the vacancy, 1 of the surface's own O has changed site. That state's energy includes this, on which the methods can differ much. Its own record lists a doubt.", "r²SCAN+rVV10": 2.0, "HSE06-D3(BJ)": 2.27, "rev-vdW-DF2": 1.49, "RPBE": -1.52, "ωB97M-V": 2.41}, {"member": "δ-ZnCl₂(100)", "note": "[Zn with 2 tfac] → [vacancy] + Zn(tfac)₂. In r²SCAN+rVV10 the vacancy can heal by 0.8 eV.", "r²SCAN+rVV10": 1.84, "HSE06-D3(BJ)": 1.66, "rev-vdW-DF2": 1.46, "RPBE": -0.82, "ωB97M-V": 1.93}], "agreement": {"margin": 0.03, "all methods but RPBE": {"on_each_member's_sign": {"agree": 6, "disagree": 0}, "on_each_pair's_order": {"agree": 10, "disagree": 4, "too_close_to_tell": 1}}, "all methods": {"on_each_member's_sign": {"agree": 1, "disagree": 5}, "on_each_pair's_order": {"agree": 8, "disagree": 7}}, "HSE06-D3(BJ) against r²SCAN+rVV10": {"on_each_member's_sign": {"agree": 6, "disagree": 0}, "on_each_pair's_order": {"agree": 14, "disagree": 0, "too_close_to_tell": 1}, "mean_difference": -0.0983, "mean_absolute_difference_as_percent_of_the_mean_size": 7.9, "mean_absolute_difference_in_changes_between_members_as_percent_of_their_mean_size": 23.2}, "rev-vdW-DF2 against r²SCAN+rVV10": {"on_each_member's_sign": {"agree": 6, "disagree": 0}, "on_each_pair's_order": {"agree": 11, "disagree": 3, "too_close_to_tell": 1}, "mean_difference": -0.467, "mean_absolute_difference_as_percent_of_the_mean_size": 21.5, "mean_absolute_difference_in_changes_between_members_as_percent_of_their_mean_size": 39.5}, "ωB97M-V against r²SCAN+rVV10": {"on_each_member's_sign": {"agree": 5, "disagree": 0}, "on_each_pair's_order": {"agree": 9, "disagree": 1}, "mean_difference": 0.304, "mean_absolute_difference_as_percent_of_the_mean_size": 11.6, "mean_absolute_difference_in_changes_between_members_as_percent_of_their_mean_size": 19.3}, "RPBE against r²SCAN+rVV10": {"on_each_member's_sign": {"agree": 1, "disagree": 5}, "on_each_pair's_order": {"agree": 10, "disagree": 4, "too_close_to_tell": 1}, "mean_difference": -2.93, "mean_absolute_difference_as_percent_of_the_mean_size": 122.6, "mean_absolute_difference_in_changes_between_members_as_percent_of_their_mean_size": 76.9}}}, {"quantity": "the energy of the whole removal from this site, in eV", "methods_and_checks": ["A model of a step in thermal atomic layer etching. Materials and reagents are varied systematically, so this pair needn't be a known or workable etch. Each value is the energy of its equation's right side less the left, so a large positive one is a very unfavourable step. What isn't in square brackets is a gas. Each gas is the one written molecule, though some would condense or form dimers, as those of Al and Ga do strongly. Plane-wave PAW DFT, with no zero-point terms. Learned potentials proposed the structures, r²SCAN+rVV10 converged them, and any other method is a single point on those. RPBE has no dispersion term, so can put a state that dispersion binds, as it does a large adsorbed molecule, far too high. This sort missed our check against the temperatures at which chlorosilanes and TiCl₄ begin to etch fluoride powders, which tests only an order. Over 17 cases, the energy of an atom's whole removal from one flat face in r²SCAN+rVV10 put 28 of 38 like pairs (74%) in the measured order, where the mark was 75% and chance gives 50%. Those cases rest on seven slabs, and no other ligand or sort of surface was tested. With two or more ligands on the atom, one search alone can miss a far lower form. "], "members": [{"member": "CuCl₂(001)", "note": "[surface] + 2 Htfac → [vacancy] + Cu(tfac)₂ + 2 HCl. HSE06-D3(BJ), RPBE and rev-vdW-DF2 are less sure here. Its own record lists a doubt.", "r²SCAN+rVV10": 3.02, "HSE06-D3(BJ)": 3.27, "rev-vdW-DF2": 2.63, "RPBE": 1.41}, {"member": "LaCl₃(10-10)", "note": "[surface] + 2 Htfac → [vacancy] + LaCl(tfac)₂ + 2 HCl.", "r²SCAN+rVV10": 4.06, "HSE06-D3(BJ)": 4.24, "rev-vdW-DF2": 3.66, "RPBE": 1.67, "ωB97M-V": 4.33}, {"member": "MgCl₂(10-14)", "note": "[surface] + 2 Htfac → [vacancy] + Mg(tfac)₂ + 2 HCl.", "r²SCAN+rVV10": 2.11, "HSE06-D3(BJ)": 2.27, "rev-vdW-DF2": 1.9, "RPBE": 1.03, "ωB97M-V": 2.06}, {"member": "NiCl₂(10-14)", "note": "[surface] + 2 Htfac → [vacancy] + Ni(tfac)₂ + 2 HCl. In r²SCAN+rVV10 another spin of Ni(tfac)₂ lies within 0.3 eV, which the other methods didn't calculate and may prefer. The Ni ion's spin changes, on which methods differ much.", "r²SCAN+rVV10": 2.65, "HSE06-D3(BJ)": 2.94, "rev-vdW-DF2": 1.82, "RPBE": 1.05, "ωB97M-V": 2.9}, {"member": "chlorinated monoclinic HfO₂(-111), with 9.2 Cl per nm²", "note": "[surface] + 2 Htfac → [vacancy] + HfCl₂(tfac)₂ + 2 HCl. It starts from a rebuilt surface, 0.76 eV below the prepared one in r²SCAN+rVV10, in which the Hf atom has already come out onto the surface, 3.2 Å from its site, and has 5 Cl and 1 O as neighbours. Some O and Cl have also changed sites. Around the vacancy, 1 of the surface's own O has changed site. That state's energy includes this, on which the methods can differ much. Its own record lists a doubt.", "r²SCAN+rVV10": 1.36, "HSE06-D3(BJ)": 1.8, "rev-vdW-DF2": 1.13, "RPBE": -0.04, "ωB97M-V": 1.43}, {"member": "δ-ZnCl₂(100)", "note": "[surface] + 2 Htfac → [vacancy] + Zn(tfac)₂ + 2 HCl. In r²SCAN+rVV10 the vacancy can heal by 0.8 eV.", "r²SCAN+rVV10": 2.73, "HSE06-D3(BJ)": 2.91, "rev-vdW-DF2": 2.59, "RPBE": 1.82, "ωB97M-V": 2.64}], "agreement": {"margin": 0.03, "all methods but RPBE": {"on_each_member's_sign": {"agree": 6, "disagree": 0}, "on_each_pair's_order": {"agree": 13, "disagree": 2}}, "all methods": {"on_each_member's_sign": {"agree": 5, "disagree": 1}, "on_each_pair's_order": {"agree": 11, "disagree": 4}}, "HSE06-D3(BJ) against r²SCAN+rVV10": {"on_each_member's_sign": {"agree": 6, "disagree": 0}, "on_each_pair's_order": {"agree": 14, "disagree": 0, "too_close_to_tell": 1}, "mean_difference": 0.25, "mean_absolute_difference_as_percent_of_the_mean_size": 9.4, "mean_absolute_difference_in_changes_between_members_as_percent_of_their_mean_size": 11.0}, "rev-vdW-DF2 against r²SCAN+rVV10": {"on_each_member's_sign": {"agree": 6, "disagree": 0}, "on_each_pair's_order": {"agree": 14, "disagree": 1}, "mean_difference": -0.367, "mean_absolute_difference_as_percent_of_the_mean_size": 13.8, "mean_absolute_difference_in_changes_between_members_as_percent_of_their_mean_size": 25.6}, "ωB97M-V against r²SCAN+rVV10": {"on_each_member's_sign": {"agree": 5, "disagree": 0}, "on_each_pair's_order": {"agree": 9, "disagree": 1}, "mean_difference": 0.09, "mean_absolute_difference_as_percent_of_the_mean_size": 5.7, "mean_absolute_difference_in_changes_between_members_as_percent_of_their_mean_size": 16.9}, "RPBE against r²SCAN+rVV10": {"on_each_member's_sign": {"agree": 5, "disagree": 1}, "on_each_pair's_order": {"agree": 12, "disagree": 2, "too_close_to_tell": 1}, "mean_difference": -1.5, "mean_absolute_difference_as_percent_of_the_mean_size": 56.4, "mean_absolute_difference_in_changes_between_members_as_percent_of_their_mean_size": 56.3}}}, {"quantity": "the energy of the whole removal from the bulk crystal, in eV", "methods_and_checks": ["A model of a step in thermal atomic layer etching. Materials and reagents are varied systematically, so this pair needn't be a known or workable etch. Each value is the energy of its equation's right side less the left, so a large positive one is a very unfavourable step. What isn't in square brackets is a gas. Each gas is the one written molecule, though some would condense or form dimers, as those of Al and Ga do strongly. Plane-wave PAW DFT, with no zero-point terms. Learned potentials proposed the structures, r²SCAN+rVV10 converged them, and any other method is a single point on those. RPBE has no dispersion term, so can put a state that dispersion binds, as it does a large adsorbed molecule, far too high. This sort missed our check against the temperatures at which chlorosilanes and TiCl₄ begin to etch fluoride powders, which tests only an order. Over 17 cases, the energy of an atom's whole removal from one flat face in r²SCAN+rVV10 put 28 of 38 like pairs (74%) in the measured order, where the mark was 75% and chance gives 50%. Those cases rest on seven slabs, and no other ligand or sort of surface was tested. With two or more ligands on the atom, one search alone can miss a far lower form. "], "members": [{"member": "CuCl₂(001)", "note": "[Cu's share of the crystal] + 2 Htfac → Cu(tfac)₂ + 2 HCl. It doesn't depend on the face. Its own record lists a doubt.", "r²SCAN+rVV10": 1.47, "HSE06-D3(BJ)": 1.67, "rev-vdW-DF2": 1.41, "RPBE": 0.68}, {"member": "LaCl₃(10-10)", "note": "[La's share of the crystal] + 2 Htfac → LaCl(tfac)₂ + 2 HCl. It doesn't depend on the face.", "r²SCAN+rVV10": 2.62, "HSE06-D3(BJ)": 2.79, "rev-vdW-DF2": 2.34, "RPBE": 0.96, "ωB97M-V": 2.69}, {"member": "MgCl₂(10-14)", "note": "[Mg's share of the crystal] + 2 Htfac → Mg(tfac)₂ + 2 HCl. It doesn't depend on the face.", "r²SCAN+rVV10": 1.43, "HSE06-D3(BJ)": 1.57, "rev-vdW-DF2": 1.25, "RPBE": 0.58, "ωB97M-V": 1.37}, {"member": "NiCl₂(10-14)", "note": "[Ni's share of the crystal] + 2 Htfac → Ni(tfac)₂ + 2 HCl. In r²SCAN+rVV10 another spin of Ni(tfac)₂ lies within 0.3 eV, which the other methods didn't calculate and may prefer. The Ni ion's spin changes, on which methods differ much. It doesn't depend on the face.", "r²SCAN+rVV10": 1.84, "HSE06-D3(BJ)": 2.2, "rev-vdW-DF2": 1.11, "RPBE": 0.55, "ωB97M-V": 2.06}, {"member": "δ-ZnCl₂(100)", "note": "[Zn's share of the crystal] + 2 Htfac → Zn(tfac)₂ + 2 HCl. It doesn't depend on the face.", "r²SCAN+rVV10": 1.76, "HSE06-D3(BJ)": 1.9, "rev-vdW-DF2": 1.67, "RPBE": 1.09, "ωB97M-V": 1.69}], "agreement": {"margin": 0.03, "all methods but RPBE": {"on_each_member's_sign": {"agree": 5, "disagree": 0}, "on_each_pair's_order": {"agree": 7, "disagree": 3}}, "all methods": {"on_each_member's_sign": {"agree": 5, "disagree": 0}, "on_each_pair's_order": {"agree": 6, "disagree": 4}}, "HSE06-D3(BJ) against r²SCAN+rVV10": {"on_each_member's_sign": {"agree": 5, "disagree": 0}, "on_each_pair's_order": {"agree": 10, "disagree": 0}, "mean_difference": 0.202, "mean_absolute_difference_as_percent_of_the_mean_size": 11.1, "mean_absolute_difference_in_changes_between_members_as_percent_of_their_mean_size": 18.2}, "rev-vdW-DF2 against r²SCAN+rVV10": {"on_each_member's_sign": {"agree": 5, "disagree": 0}, "on_each_pair's_order": {"agree": 7, "disagree": 3}, "mean_difference": -0.268, "mean_absolute_difference_as_percent_of_the_mean_size": 14.7, "mean_absolute_difference_in_changes_between_members_as_percent_of_their_mean_size": 55.6}, "ωB97M-V against r²SCAN+rVV10": {"on_each_member's_sign": {"agree": 4, "disagree": 0}, "on_each_pair's_order": {"agree": 6, "disagree": 0}, "mean_difference": 0.04, "mean_absolute_difference_as_percent_of_the_mean_size": 5.5, "mean_absolute_difference_in_changes_between_members_as_percent_of_their_mean_size": 27.4}, "RPBE against r²SCAN+rVV10": {"on_each_member's_sign": {"agree": 5, "disagree": 0}, "on_each_pair's_order": {"agree": 6, "disagree": 3, "too_close_to_tell": 1}, "mean_difference": -1.05, "mean_absolute_difference_as_percent_of_the_mean_size": 57.7, "mean_absolute_difference_in_changes_between_members_as_percent_of_their_mean_size": 90.2}}}]}